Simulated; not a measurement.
{"formula": "Tl2MoBr4Cl2", "space_group": "C2/m", "property": "magnetic ordering temperature, exchange couplings and magnons", "method": {"name": "r²SCAN+U+rVV10 (U = 2.7 eV on Mo) fit to collinear orders' energies, with a classical Monte Carlo", "program": "The DFT code and UppASD 6.0.2", "known_error": "On oxides and fluorides with a U it was mostly too low, and came within a quarter of the measured ordering temperature for 7 of 9 in our first test but only 1 of 11 in a second, where it gave 0.1 to 2 times the measured one, and it was far too high for a ferromagnetic iodide."}, "notes": ["These values belong to the calculated collinear order, which may well not be the real one, and another order would have others.", "The couplings are from the energies of collinear orders, with the relaxed crystal held. 13 runs were made, in cells of up to 36 atoms. The k-meshes have 18 to 36 points.", "The model leaves out anisotropy, which can hold a collinear order against a small gain.", "The Curie–Weiss temperature is much rougher than an ordering temperature, and can have the wrong sign where couplings compete.", "A coupling's neighbours are the number of such pairs that an atom of its first site has, on average.", "With the same couplings, quantum spins S would have mean-field and Curie–Weiss temperatures (S + 1)/S times as large as these classical ones.", "With a U the couplings and magnons may still be too strong. Classical spins order too low, which can hide that in the temperature.", "The values leave out spin–orbit coupling.", "The remaining notes are on the crystal's structure and ground state.", "r²SCAN+U+rVV10 can choose the wrong magnetic order, or give one to a crystal that really has none.", "With a U, an order of the d orbitals can distort a crystal far more than it really does."], "caution": "Some of these results are doubtful; see the notes after them.", "structure": {"cell": {"a": 10.046, "b": 10.905, "c": 6.884, "beta": 136.5}, "sites": [["Tl", "4h", 0, 0.2639, 0.5], ["Mo", "2a", 0, 0, 0], ["Br", "4g", 0, 0.2382, 0], ["Br", "4i", 0.2005, 0, 0.9039], ["Cl", "4i", 0.288, 0, 0.4916]], "relaxed_in": "r²SCAN+U+rVV10 (U = 2.7 eV on Mo)", "starting_structure": "a calculated one from the Alexandria database"}, "values": {"neel_temperature_K": null, "mean_field_temperature_K": null, "curie_weiss_temperature_K": -15, "model_keeps_the_order": false, "magnon_bandwidth_meV": null, "mean_spins_with_what_they_induce_μB": {"Mo": 2.0}, "chief_couplings": [{"pair": "Mo–Mo", "distance_Å": 6.88, "neighbours": 2, "spins": "parallel", "J_meV": -0.59}, {"pair": "Mo–Mo", "distance_Å": 6.93, "neighbours": 2, "spins": "parallel", "J_meV": -0.33}, {"pair": "Mo–Mo", "distance_Å": 7.22, "neighbours": 4, "spins": "opposed", "J_meV": -0.17}, {"pair": "Mo–Mo", "distance_Å": 7.41, "neighbours": 4, "spins": "opposed", "J_meV": -0.31}]}, "ground_state": {"method": "r²SCAN+U+rVV10", "program": "dft", "energy_above_hull_meV_per_atom": 18, "magnetic_order": "antiferromagnetic"}, "notes_on_the_results": {"notes": ["They are fitted to E = −Σ J e·e over pairs of unit vectors, so a positive J favours parallel spins. There are 4 couplings, out to 7.4 Å, which take in those of longer bonds. The fit misses the energies by 0.02 meV per spin, where those energies span 3.1 meV per spin. One of the orders lies 1.2 meV per spin below the calculated order.", "All of one atom's couplings add up to: Mo +0.09 meV. In such a sum each counts as positive where it favours this order. In the model, parallel spins lie 1.9 meV per spin above this order, with the structure held.", "Cooled in UppASD, the model ends in another collinear order, 1.2 meV per spin below this order. That gain is 96.4% of the cooled state's energy. In that state the Mo–Mo pairs at 6.88 Å that are parallel in this order have a mean cosine of −1.00, and the Mo–Mo pairs at 7.22 Å that are opposed in this order have a mean cosine of +1.00.", "In a classical Monte Carlo (UppASD) the cooled state orders at 6.5 K, against 9.4 K in mean field. Since that state isn't the collinear order that was calculated, neither of its temperatures is given as a value.", "The remaining notes are on the crystal's structure and ground state.", "The gap in r²SCAN+U+rVV10 may be too narrow, but a U on Mo or W can also open a gap in a crystal that is really a metal."]}, "run_times": {"this_property": ["r²SCAN+U+rVV10 single point, 13 runs (spin-polarised): from 6 s (18 atoms, 36 k-points) to 67 s (36 atoms, 3×3×3 k-mesh) on 16 vCPUs, summing to 6.8 min.", "UppASD, classical Heisenberg Monte Carlo temperature scan with the model's ground state (2 spins and 12 couplings per cell, supercells of some thousands of spins): 26 s on 16 vCPUs (AMD EPYC).", "Together these used 1.9 vCPU-hours."]}}